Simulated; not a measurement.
{"formula": "HfFeGa5", "space_group": "P4/mmm", "property": "orbital make-up of the electronic states", "method": {"name": "r²SCAN, with Löwdin's projections of the states", "program": "our DFT code", "known_error": "In our tests on 61 crystals, our DFT code and VASP agreed within 0.05 eV on a centre and 1 point on a share nine times in ten, but another choice of orbitals often changes a share by 10 to 60% of itself, and typically moves a centre by 0.1 eV, or by 0.3 for an early metal's d and 0.7 for a metal's p."}, "notes": ["Our DFT code projects the states on free atoms' orbitals, made orthogonal by Löwdin's method, and our own script averages over energy, so counts and shares are approximate.", "A shell's centre is the mean energy of the middle 80% of its filled states, over all its element's atoms, and its marks are the means around their 10% and 90% points. Its count includes its share of the bonds, so a formally empty shell has one too.", "Energies are from the Fermi level, and states are counted down to −12 eV, or −17 for Hf 5d, Ga 4s and Ga 4p. A shell may have gaps between its marks, so its centre is a mean and needn't be a level. Weight in a distant band can pull a mark far out, and the centre too.", "Densities of states are of both spins, and are converged to about 5%, except beside narrow peaks and in dips. Those at the Fermi level are averaged over about 0.1 eV, so beside a steep edge they take in its tail.", "The rest of the states lies in shells that aren't named, such as most elements' outer s, or in no orbital, as between the atoms. Most metals' empty p shells aren't projected on, so their neighbours' counts and shares take in part of that weight.", "These states are calculated without spin–orbit coupling, which would split Hf 5d.", "The remaining notes are on the crystal's structure and ground state.", "r²SCAN puts the magnetic metals Cr, Fe and Co too low in energy beside many of their compounds, so one that has been made can seem unstable, most of all where that element is among its competing phases.", "r²SCAN can give a metal moments that are too large, or that the real one lacks, and can choose the wrong order."], "values": {"filled_shells": {"Hf 5d": {"electrons_per_atom": 3.3, "centre_eV": -3.24, "lower_mark_eV": -7.4, "upper_mark_eV": -0.8}, "Fe 3d": {"electrons_per_atom": 7.0, "centre_eV": -2.38, "lower_mark_eV": -4.2, "upper_mark_eV": -0.9}, "Ga 4s": {"electrons_per_atom": 1.0, "centre_eV": -7.16, "lower_mark_eV": -10.6, "upper_mark_eV": -3.1}, "Ga 4p": {"electrons_per_atom": 2.1, "centre_eV": -4.34, "lower_mark_eV": -9.2, "upper_mark_eV": -1.3}}, "states_at_the_fermi_level_per_eV_per_atom": 0.36, "mean_states_per_eV_per_atom_in_ranges_from_the_fermi_level": {"−1.5 to 0 eV": 0.43, "−0.3 to 0 eV": 0.33, "0 to 0.3 eV": 0.44, "0 to 1.5 eV": 0.48}, "shares_at_the_fermi_level_percent": {"Fe 3d": 38, "Ga 4p": 32, "Hf 5d": 18, "Ga 4s": 7, "the rest": 4}, "states_at_the_fermi_level_per_eV_per_atom_of_its_element": {"Hf 5d": 0.46, "Fe 3d": 0.97, "Ga 4s": 0.035, "Ga 4p": 0.16}}, "structure": {"cell": {"a": 4.097, "c": 6.656}, "sites": [["Hf", "1a", 0, 0, 0], ["Fe", "1b", 0, 0, 0.5], ["Ga", "1c", 0.5, 0.5, 0], ["Ga", "4i", 0, 0.5, 0.3032]], "relaxed_in": "r²SCAN", "starting_structure": "a calculated one from the Alexandria database"}, "ground_state": {"method": "r²SCAN", "program": "our DFT code", "energy_above_hull_meV_per_atom": 13, "magnetic_order": "antiferromagnetic"}, "notes_on_the_results": {"notes": ["Within 1.5 eV of the Fermi level the density of states, per eV and atom and averaged over about 0.1 eV, is highest (0.77) at −1.40 eV. It stays above half of that from −1.98 to −0.93 eV, which reaches beyond those 1.5 eV. Within 1.5 eV of the Fermi level it is lowest (0.21) at −0.45 eV."]}, "run_times": {"this_property": ["Our DFT code, r²SCAN single point with density of states (14 atoms, 7×7×7 k-mesh, 13×13×13 k-mesh for the density of states, spin-polarised): 1.9 min on 16 vCPUs (AMD EPYC)."]}}